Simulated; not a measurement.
{"property": "adsorption energy beyond DFT", "adsorbate": "Mo(CO)6", "adsorbate_name": "hexacarbonylmolybdenum", "adsorbate_formula": "C6MoO6", "surface": "α-cristobalite SiO₂(101) with 4.9 single silanols per nm²", "series": ["Adsorption of the metal carbonyls on α-cristobalite SiO₂(101) with 4.9 single silanols per nm², changing the metal", "Adsorption of compounds of Mo on α-cristobalite SiO₂(101) with 4.9 single silanols per nm², changing the ligands", "Adsorption of Mo(CO)6 on hydroxylated crystalline oxides, changing the oxide", "Adsorption of Mo(CO)6 on hydroxylated SiO₂, changing its form and face", "Adsorption of Mo(CO)6 on the metals, nitrides and oxides that meet in selective deposition, changing the surface", "Adsorption of Mo(CO)6 on α-cristobalite SiO₂(101), changing how the surface is ended"], "definition": "The energy of the slab with one adsorbate, less those of the relaxed clean slab and the free adsorbate, so that a negative one means binding. It has no zero-point, thermal or spin–orbit term.", "slab": "The slab was cut from the bulk crystal, with two sheets of tetrahedra. Its lowest layers are held at the bulk's places, and their cut bonds are capped with H. Its top was annealed with the learned potential PET-MAD-S 1.6, and r²SCAN+rVV10 then chose among several forms. Its cell has 64 O, 32 Si and 16 H, and one adsorbate on one side, which is 0.61 per nm².", "structures": "A value beyond DFT is from single points on r²SCAN+rVV10's lattice and structures, and not at its own minimum. The structure with the adsorbate is the lowest found in which it stays whole, from poses that learned potentials proposed. No atom of it is within bonding distance of the surface, and it has no ordinary hydrogen bond.", "methods": {"RPA": "Exact exchange and the RPA's correlation on PBEsol's orbitals, with PAW, cutoffs of 570 eV for the orbitals and 200 eV for the response, and the DFT code's own corrections for that cutoff and for the mesh. It takes the whole slab, without spin, in a cell 24 Å high, with the Γ point, and the free adsorbate in a box. rSE adds renormalised single excitations.", "CCSD(T)-corrected": "The slab's value in RPA+rSE, plus CCSD(T)'s less RPA+rSE's on the slab's atoms that lie round the adsorbate, which are cut alike from the clean slab. With H on their 14 cut bonds they make a cluster of 3 separate pieces, H10O6Si4, H4Si and H2O. CCSD(T) is MP2, extrapolated from triple- and quadruple-zeta sets with half of the counterpoise correction, plus its difference from MP2 in the smaller set, with frozen cores, frozen natural orbitals and a tolerance of 1 meV. The sets are correlation-consistent, with diffuse functions on O, and core–valence ones on Mo, with a pseudopotential past Ni. The cluster's RPA is extrapolated like its MP2, and its functionals take the larger set.", "the functionals": "Plane-wave PAW DFT, with a dipole correction and Gaussian smearing of 0.01 eV, extrapolated to none. r²SCAN+rVV10 relaxed the slabs at a cutoff of 570 eV with the Γ point. rev-vdW-DF2, RPBE-D3, HSE06-D3 and ωB97M-V are self-consistent single points on those structures, at 510 eV (570 for ωB97M-V). D3 is the dftd3 library's, with zero damping for RPBE and Becke–Johnson damping for HSE06. The free adsorbate is in a box, at Γ, relaxed from a conformer that the learned potential OrbMol chose. The DFT code's cutoffs are the middle of a smooth edge, and its single points have its search for lower electronic states. The slab's runs have no spin, and that with the adsorbate was tested for a magnetic state."}, "known_errors": {"beyond DFT": "This sort of face and adsorbate is unchecked against measurements. Against 14 measured energies of small molecules on hydroxylated silica, CCSD(T)-corrected erred by 0.43 eV (79%) on average, nearly all by binding too strongly, which missed our marks; r²SCAN+rVV10 erred by 0.51 eV (95%) in the same cases. All but one set a powder against the best site of one patch of glass, which is a hollow or a strained Si. In tests of convergence alone, a finer mesh or a higher response cutoff moved the RPA by 0.01 eV (1%) on average. A larger cluster moved the corrected value by 0.01 eV (1%). It also keeps the difference between RPA+rSE in plane waves and in Gaussians, which was 0.02 eV (2%) on average and 0.09 eV at most.", "the functionals": "Against 14 measured energies of small molecules on hydroxylated silica, r²SCAN+rVV10 failed our check. It missed them by 0.51 eV on average (95% of their mean), mostly binding too strongly, and changes between like cases by 0.30 eV (326%). The other methods' errors in the energies were 83% in rev-vdW-DF2, 78% in RPBE-D3, 101% in HSE06-D3 and 93% in ωB97M-V. All but one of those cases set a powder against the best site of a small patch of glass, which has deep hollows and strained Si. They leave out additions across a Si–O bond, by a rule made after the first results. On quartz, the one crystal, r²SCAN+rVV10's error was 5%. None of those adsorbates had Mo. In 76 adsorptions of molecules on silicon and, less often, its oxide and nitride, mostly weak ones, the mean differences from our values corrected to CCSD(T) were 8% (0.05 eV) for r²SCAN+rVV10, 10% for rev-vdW-DF2, 12% for ωB97M-V, 15% for RPBE-D3 and 17% for HSE06-D3. In 70 random cases, two searches that were at least as thorough as this one differed by over 0.05 eV in five (by up to 1.2 eV, or about 50%), and in a sixth only one of them found a minimum with the molecule whole. So a lower structure is missed in a few per cent or more. In 25 cases, 1.3 to 2 times the area moved the energy by 0.02 eV on average (1%), and 0.19 at most. In 27 cases on nine crystalline faces, a slab half as thick again moved it by 0.01 eV on average (1%) and 0.08 at most, but on rutile TiO₂(110) the thickness moved it by up to 0.3 eV (12%)."}, "notes": ["Relaxed again without the adsorbate, the slab ended 0.04 eV below its first form in r²SCAN+rVV10, and the energies count from that lower one."], "adsorption_energy_eV": {"CCSD(T)-corrected": -0.49, "RPA+rSE": -0.51, "RPA": -0.42, "r²SCAN+rVV10": -0.56, "rev-vdW-DF2": -0.43, "RPBE-D3": -0.47, "HSE06-D3": -0.61, "ωB97M-V": -0.58}, "agreement": "All the methods agree on the sign.", "by_how_much_each_binds_more_than_that_CCSD(T)_value_percent": {"RPA+rSE": 4, "RPA": -14, "r²SCAN+rVV10": 14, "rev-vdW-DF2": -12, "RPBE-D3": -4, "HSE06-D3": 24, "ωB97M-V": 18}, "parts_of_RPA+rSE_eV": {"without_correlation": 0.33, "RPA_correlation": -0.75, "single_excitations": -0.09}, "the_cluster": {"adsorption_energy_on_it_alone_eV": {"r²SCAN+rVV10": -0.36, "ωB97M-V": -0.35, "Hartree–Fock": 0.19, "MP2": -0.35, "RPA": -0.27, "RPA+rSE": -0.35, "CCSD(T)": -0.33}, "the_slab's_CCSD(T)_value_with_r²SCAN+rVV10_in_place_of_RPA+rSE_eV": -0.54, "whole_counterpoise_correction_of_extrapolated_MP2_eV": 0.014, "largest_T1_diagnostic": 0.02, "structure": {"about": "In Å, with z along the outward normal. The cluster's last 14 H are its caps.", "adsorbate": ["Mo 0.00 0.00 0.00", "C -1.35 -1.50 0.38", "O -2.10 -2.34 0.57", "C -1.35 0.79 -1.33", "O -2.13 1.23 -2.04", "C 0.88 -1.20 -1.42", "O 1.39 -1.90 -2.16", "C -0.83 1.18 1.47", "O -1.28 1.83 2.29", "C 1.29 -0.78 1.40", "O 2.00 -1.21 2.18", "C 1.35 1.47 -0.45", "O 2.12 2.29 -0.70"], "cluster": ["O -1.66 -2.67 -5.32", "Si 0.07 0.55 -5.00", "O 1.55 0.88 -4.45", "O -0.76 1.93 -4.92", "Si -0.63 3.48 -4.49", "Si 3.07 0.32 -4.50", "O -3.22 -0.71 -4.48", "Si -1.89 -1.57 -4.15", "Si 1.84 -4.71 -4.13", "O -0.62 -0.58 -4.07", "O -2.20 -2.31 -2.73", "O 3.14 4.12 -2.73", "H -1.83 -3.19 -2.58", "H 3.62 3.36 -2.39", "H -1.04 -3.38 -5.51", "H 0.05 0.07 -6.41", "H 0.18 4.20 -5.51", "H -2.02 4.01 -4.46", "H -0.06 3.72 -3.14", "H 3.87 1.03 -5.52", "H 2.97 -1.11 -4.90", "H 3.64 0.56 -3.15", "H -3.89 -0.69 -5.16", "H 2.06 -5.72 -5.20", "H 0.63 -3.92 -4.46", "H 3.03 -3.81 -4.07", "H 1.51 -5.37 -2.85", "H 3.37 4.53 -3.56"]}}, "run_times": ["r²SCAN+rVV10 and ωB97M-V on capped clusters or the free adsorbate, in a quadruple-zeta basis, in the DFT code (41 atoms): 14 s on one H200.", "r²SCAN+rVV10 and ωB97M-V on capped clusters or the free adsorbate, in a quadruple-zeta basis, in the DFT code (13 atoms): 14 s on 16 vCPUs (AMD EPYC).", "MP2 on capped clusters or the adsorbate, in triple- and quadruple-zeta bases, in the DFT code (41 atoms): 102 s on one H200.", "MP2 on capped clusters or the adsorbate, in triple- and quadruple-zeta bases, in the DFT code (13 atoms): 37 s on 16 vCPUs (AMD EPYC).", "the RPA on PBEsol's orbitals, for capped clusters or the adsorbate, in triple- and quadruple-zeta bases, in the DFT code (41 atoms): 98 s on one H200.", "the RPA on PBEsol's orbitals, for capped clusters or the adsorbate, in triple- and quadruple-zeta bases, in the DFT code (13 atoms): 45 s on 16 vCPUs (AMD EPYC).", "CCSD(T) on capped clusters or the free adsorbate, in a triple-zeta basis, in the DFT code (41 atoms): 44 s on one H100.", "CCSD(T) on capped clusters or the free adsorbate, in a triple-zeta basis, in the DFT code (13 atoms): 110 s on 16 vCPUs (AMD EPYC).", "the RPA on PBEsol's orbitals, in the DFT code (125 atoms): 107 s on one H100.", "the RPA on PBEsol's orbitals, in the DFT code (112 atoms): 90 s on one H200.", "the RPA on PBEsol's orbitals, for the free adsorbate, in the DFT code (13 atoms): 70 s on one H200."]}